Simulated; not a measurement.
{"formula": "SrMn2V2O8", "space_group": "I4_1cd", "property": "magnetic ordering temperature, exchange couplings and magnons", "method": {"name": "r²SCAN linear response, with a classical Monte Carlo", "program": "The DFT code and UppASD 6.0.2"}, "notes": ["The spins are turned slightly, with all the electrons free to relax, and the energy is mapped on E = −Σ J e·e over pairs of unit vectors, so a positive J favours parallel spins.", "The magnons are from linear spin-wave theory without anisotropy.", "The response leaves out the U with which the crystal was relaxed.", "The Curie–Weiss temperature is much rougher than an ordering temperature, and can have the wrong sign where couplings compete.", "A coupling's neighbours are the number of such pairs that an atom of its first site has, on average.", "With the same couplings, quantum spins S would have mean-field and Curie–Weiss temperatures (S + 1)/S times as large as these classical ones.", "The remaining notes are on the crystal's structure and ground state.", "In our tests on oxides of divalent Mn or Ni, the gap in r²SCAN with a U was mostly too narrow, by up to 1.8 eV.", "r²SCAN+U can choose the wrong magnetic order, or give one to a crystal that really has none."], "structure": {"cell": {"a": 12.437, "c": 8.671}, "sites": [["Sr", "8a", 0, 0, 0], ["Mn", "16b", 0.1675, 0.17, 0.2961], ["V", "16b", 0.0785, 0.264, 0.9284], ["O", "16b", 0.0014, 0.1757, 0.3349], ["O", "16b", 0.0025, 0.3582, 0.5156], ["O", "16b", 0.1537, 0.1865, 0.0548], ["O", "16b", 0.1563, 0.3321, 0.794]], "relaxed_in": "r²SCAN+U (U = 1.7 eV on Mn and 1 eV on V)", "starting_structure": "a calculated one from the Materials Project"}, "values": {"neel_temperature_K": 70, "mean_field_temperature_K": 268, "curie_weiss_temperature_K": -271, "model_keeps_the_order": true, "magnon_bandwidth_meV": 27, "fastest_magnon_speed_km_per_s": 8.5, "slowest_magnon_speed_km_per_s": 3.8, "mean_spins_with_what_they_induce_μB": {"Mn": 4.95}, "chief_couplings": [{"pair": "Mn–Mn", "distance_Å": 2.96, "neighbours": 2, "spins": "opposed", "J_meV": -34.5}, {"pair": "Mn–Mn", "distance_Å": 5.14, "neighbours": 2, "spins": "opposed", "J_meV": -1.0}, {"pair": "Mn–Mn", "distance_Å": 5.19, "neighbours": 2, "spins": "parallel", "J_meV": -1.1}]}, "ground_state": {"method": "r²SCAN+U", "program": "dft", "energy_above_hull_meV_per_atom": 0, "magnetic_order": "antiferromagnetic"}, "notes_on_the_results": {"notes": ["In this calculation it is an insulator.", "All of one atom's couplings add up to: Mn +69.2 meV. In such a sum each counts as positive where it favours this order. The model fades them out between 7 and 14 Å, and each sum is of the faded ones, though the chief couplings are given whole. In the model, parallel spins lie 70 meV per spin above this order, with the structure held.", "In the model this order is stable against every small turn, so no spiral, canting or other order lies lower.", "The response is on a k-mesh of 45 points, with a smearing of 0.05 eV.", "For Cr, Mn, Fe and Ni, r²SCAN's couplings are usually too strong (judging by Alaei et al., arXiv:2504.15764). Classical spins order too low, which partly hides that in the temperature."]}, "run_times": {"this_property": ["r²SCAN single point (52 atoms, 3×3×3 k-mesh, spin-polarised, light settings): 26 s on 16 vCPUs (AMD EPYC).", "r²SCAN single point with exchange couplings (52 atoms, 45 k-points, spin-polarised): 11 min on 16 vCPUs (Intel Xeon).", "UppASD, classical Heisenberg Monte Carlo temperature scan with the model's ground state and spin waves (8 spins and 528 couplings per cell, supercells of some thousands of spins): 84 s on 2 vCPUs (AMD EPYC).", "Together these used 3.2 vCPU-hours."]}}